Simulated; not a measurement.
{"formula": "NiRuZnGe", "space_group": "F-43m", "property": "Bader charges", "method": {"name": "r²SCAN, with Bader's analysis of the density", "program": "our DFT code", "known_error": "In our tests on over 100 crystals, our DFT code's and VASP's mean charges of an element differed by 0.01 e in the median, and by about 0.3 e at most, in perchlorates, where our DFT code's match a calculation with all the electrons."}, "notes": ["A Bader charge is not an oxidation state: in a salt it's usually smaller, and in an alloy it also counts how the atoms share the space.", "Our own script averages the atoms' charges, and gives any maximum of the density on a bond between two like atoms of a non-metal or metalloid to those atoms.", "Electrons between the atoms, as in an electride, count as an atom's unless the density has a maximum there."], "structure": {"cell": {"a": 5.871}, "sites": [["Ni", "4a", 0, 0, 0], ["Ru", "4b", 0.5, 0.5, 0.5], ["Zn", "4c", 0.25, 0.25, 0.25], ["Ge", "4d", 0.75, 0.75, 0.75]], "relaxed_in": "r²SCAN", "starting_structure": "a calculated one from the Open Quantum Materials Database"}, "values": {"mean_charges_e": {"Ni": -0.08, "Ru": -0.56, "Zn": 0.43, "Ge": 0.21}, "mean_basin_volumes_Å3": {"Ni": 11.4, "Ru": 15.9, "Zn": 10.3, "Ge": 13.0}}, "ground_state": {"method": "r²SCAN", "program": "our DFT code", "energy_above_hull_meV_per_atom": 89, "magnetic_order": "none"}, "run_times": {"this_property": ["Our DFT code, r²SCAN single point with Bader charges (4 atoms, 16×16×16 k-mesh): 25 s on 4 vCPUs (Intel Xeon)."]}}